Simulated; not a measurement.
{"formula": "NiSeO3·2H2O", "space_group": "P2_1/c", "property": "phonon spectrum", "method": {"name": "harmonic phonons by finite displacements in r²SCAN+U", "program": "The DFT code for the forces and phonopy 4.13 for the interpolation, with our own scripts for the force constants and sums", "known_error": "In our tests of r²SCAN on magnetic insulators, mostly with a U, the highest optical frequency at Γ, without any longitudinal shift, was typically 1% from the measured one and at worst 35% (17 crystals), and the entropy, which lacks the spins' part, up to 22% too low (4)."}, "notes": ["The force constants are from frozen waves at 8 distinct wavevectors, on a superlattice that is at least 12 Å across.", "The LO–TO splitting is from Born charges and ε∞ found by perturbation theory with PBEsol+U, on the crystal as relaxed in PBEsol+U, with a U of 6.2 eV on Ni, so the longitudinal modes and the highest frequency are less sure than the rest.", "The optical frequencies at Γ are without the shift of the longitudinal modes.", "The sums over the modes are given whether or not the crystal survives to each temperature, and leave out anharmonicity, thermal expansion and the spins' part.", "An instability between the calculated wavevectors could be missed, as could a weak one to a uniform strain.", "The Debye temperature is that of a Debye spectrum with the same mean frequency, and can lie far from the usual one, which rests on the sound waves.", "The dispersion's lines are in the reciprocal axes of the conventional cell, and run from Γ up to the wave that doubles the primitive cell. A point with * is interpolated, which is least sure for the lowest branches, and can make a real mode imaginary. At ζ = 0 the longitudinal modes have their shift for that direction. Only the lowest and the highest modes are listed, and … stands for the rest.", "Wavevectors q are in the reciprocal axes of the conventional cell.", "The remaining notes are on the crystal's structure and ground state.", "In our tests on oxides of divalent Mn or Ni, the gap in r²SCAN with a U was mostly too narrow, by up to 1.8 eV.", "r²SCAN+U can choose the wrong magnetic order, or give one to a crystal that really has none."], "caution": "The crystal's structure or ground state is in some doubt; see the notes after the results.", "structure": {"cell": {"a": 6.449, "b": 8.712, "c": 9.097, "beta": 125.31}, "sites": [["Ni", "4e", 0.1679, 0.1374, 0.0193], ["H", "4e", 0.0799, 0.1317, 0.6423], ["H", "4e", 0.308, 0.0758, 0.6332], ["H", "4e", 0.3049, -0.0164, 0.2969], ["H", "4e", 0.43, 0.1481, 0.3742], ["Se", "4e", 0.2349, 0.6528, 0.3363], ["O", "4e", 0.0902, 0.6715, 0.7641], ["O", "4e", 0.1402, 0.5935, 0.4692], ["O", "4e", 0.1578, 0.1408, 0.5765], ["O", "4e", 0.4078, 0.0642, 0.292], ["O", "4e", 0.4591, 0.2009, 0.0009]], "relaxed_in": "r²SCAN+U (U = 2.4 eV on Ni)", "starting_structure": "a measured one from the Crystallography Open Database"}, "values": {"has_imaginary_modes": false, "highest_frequency_cm-1": 3614, "optical_frequencies_at_gamma_cm-1": [79, 79, 94, 101, 113, 117, 124, 125, 128, 129, 134, 135, 147, 151, 156, 157, 159, 163, 173, 180, 183, 184, 184, 195, 196, 196, 197, 197, 199, 207, 207, 211, 226, 242, 243, 243, 245, 259, 264, 264, 266, 269, 273, 282, 287, 297, 303, 310, 324, 330, 334, 336, 338, 361, 362, 364, 369, 410, 412, 429, 432, 450, 451, 465, 466, 494, 496, 496, 497, 552, 560, 574, 575, 635, 642, 652, 662, 680, 684, 684, 707, 709, 714, 717, 723, 729, 739, 753, 767, 797, 804, 808, 811, 837, 838, 852, 858, 890, 912, 932, 941, 976, 976, 985, 989, 1614, 1619, 1625, 1637, 1645, 1648, 1648, 1650, 3127, 3132, 3143, 3149, 3343, 3344, 3349, 3350, 3376, 3381, 3382, 3387, 3590, 3592, 3599, 3599], "highest_longitudinal_frequency_at_gamma_cm-1": 3614, "frequencies_at_zone_boundary_cm-1": {"q = (0, 1/2, 0)": [46, 46, 59, 59, 84, 84, 101, 101, 114, 114, 123, 123, 133, 133, 139, 139, 148, 148, 162, 162, 171, 171, 184, 184, 190, 190, 193, 193, 198, 198, 198, 198, 208, 208, 215, 215, 243, 243, 251, 251, 262, 262, 265, 265, 269, 269, 286, 286, 305, 305, 310, 310, 334, 334, 347, 347, 357, 357, 368, 368, 410, 410, 431, 431, 447, 447, 467, 467, 493, 493, 512, 512, 557, 557, 580, 580, 638, 638, 657, 657, 683, 683, 707, 707, 714, 714, 729, 729, 746, 746, 764, 764, 797, 797, 811, 811, 846, 846, 851, 851, 902, 902, 936, 936, 976, 976, 987, 987, 1617, 1617, 1633, 1633, 1647, 1647, 1649, 1649, 3128, 3128, 3161, 3161, 3346, 3346, 3350, 3350, 3376, 3376, 3397, 3397, 3595, 3595, 3600, 3600], "q = (0, 0, 1/2)": [52, 52, 68, 68, 88, 88, 98, 98, 107, 107, 120, 120, 138, 138, 145, 145, 152, 152, 160, 160, 168, 168, 174, 174, 187, 187, 192, 192, 198, 198, 210, 210, 215, 215, 217, 217, 242, 242, 248, 248, 257, 257, 264, 264, 271, 271, 286, 286, 311, 311, 319, 319, 322, 322, 333, 333, 360, 360, 370, 370, 411, 411, 430, 430, 450, 450, 467, 467, 498, 498, 501, 501, 557, 557, 577, 577, 639, 639, 655, 655, 685, 685, 708, 708, 710, 710, 718, 718, 735, 735, 767, 767, 801, 801, 812, 812, 838, 838, 855, 855, 916, 916, 933, 933, 977, 977, 988, 988, 1618, 1618, 1630, 1630, 1646, 1646, 1650, 1650, 3135, 3135, 3153, 3153, 3344, 3344, 3351, 3351, 3381, 3381, 3383, 3383, 3591, 3591, 3600, 3600], "q = (0, 1/2, 1/2)": [52, 52, 61, 61, 90, 90, 93, 93, 117, 117, 119, 119, 135, 135, 142, 142, 152, 152, 162, 162, 170, 170, 178, 178, 179, 179, 193, 193, 206, 206, 207, 207, 212, 212, 214, 214, 245, 245, 247, 247, 261, 261, 265, 265, 279, 279, 279, 279, 310, 310, 312, 312, 330, 330, 331, 331, 363, 363, 365, 365, 410, 410, 433, 433, 446, 446, 466, 466, 492, 492, 513, 513, 557, 557, 574, 574, 639, 639, 652, 652, 687, 687, 706, 706, 712, 712, 718, 718, 749, 749, 761, 761, 801, 801, 806, 806, 847, 847, 848, 848, 916, 916, 932, 932, 977, 977, 988, 988, 1620, 1620, 1630, 1630, 1646, 1646, 1650, 1650, 3133, 3133, 3156, 3156, 3346, 3346, 3349, 3349, 3383, 3383, 3385, 3385, 3595, 3595, 3597, 3597], "q = (1/2, 0, 0)": [62, 69, 81, 84, 90, 100, 106, 108, 120, 123, 129, 132, 135, 138, 143, 150, 155, 158, 160, 163, 168, 172, 177, 180, 187, 187, 188, 192, 198, 201, 203, 209, 212, 222, 226, 229, 232, 234, 236, 242, 257, 257, 262, 263, 263, 271, 289, 290, 294, 296, 300, 311, 314, 316, 330, 349, 356, 368, 369, 371, 413, 420, 439, 441, 450, 453, 458, 465, 487, 491, 506, 506, 555, 563, 574, 576, 638, 648, 670, 672, 677, 686, 688, 689, 699, 713, 722, 750, 750, 755, 761, 764, 797, 798, 808, 809, 834, 853, 855, 856, 915, 915, 930, 945, 976, 983, 987, 990, 1613, 1622, 1626, 1627, 1643, 1644, 1647, 1654, 3129, 3135, 3142, 3142, 3345, 3348, 3355, 3358, 3375, 3386, 3387, 3393, 3591, 3593, 3596, 3602], "q = (1/2, 1/2, 1/2)": [65, 65, 87, 87, 96, 96, 98, 98, 119, 119, 120, 120, 134, 134, 151, 151, 164, 164, 165, 165, 173, 173, 175, 175, 188, 188, 191, 191, 204, 204, 204, 204, 218, 218, 220, 220, 234, 234, 238, 238, 250, 250, 257, 257, 271, 271, 277, 277, 301, 301, 319, 319, 328, 328, 333, 333, 363, 363, 368, 368, 418, 418, 434, 434, 454, 454, 459, 459, 494, 494, 506, 506, 559, 559, 574, 574, 646, 646, 666, 666, 678, 678, 689, 689, 726, 726, 729, 729, 736, 736, 778, 778, 803, 803, 803, 803, 837, 837, 860, 860, 907, 907, 939, 939, 980, 980, 987, 987, 1622, 1622, 1624, 1624, 1645, 1645, 1649, 1649, 3132, 3132, 3140, 3140, 3351, 3351, 3351, 3351, 3379, 3379, 3398, 3398, 3594, 3594, 3597, 3597], "q = (1/2, 0, 1/2)": [65, 65, 74, 74, 100, 100, 114, 114, 121, 121, 127, 127, 132, 132, 149, 149, 150, 150, 163, 163, 176, 176, 181, 181, 185, 185, 193, 193, 197, 197, 203, 203, 213, 213, 227, 227, 238, 238, 240, 240, 249, 249, 256, 256, 278, 278, 284, 284, 290, 290, 305, 305, 325, 325, 344, 344, 364, 364, 368, 368, 416, 416, 440, 440, 450, 450, 462, 462, 494, 494, 500, 500, 559, 559, 574, 574, 646, 646, 667, 667, 678, 678, 693, 693, 715, 715, 727, 727, 750, 750, 772, 772, 801, 801, 805, 805, 838, 838, 862, 862, 904, 904, 941, 941, 978, 978, 988, 988, 1621, 1621, 1626, 1626, 1644, 1644, 1650, 1650, 3133, 3133, 3137, 3137, 3346, 3346, 3359, 3359, 3381, 3381, 3394, 3394, 3592, 3592, 3600, 3600], "q = (1/2, 1/2, 0)": [77, 77, 79, 79, 90, 90, 108, 108, 114, 114, 124, 124, 140, 140, 144, 144, 155, 155, 165, 165, 176, 176, 180, 180, 181, 181, 194, 194, 204, 204, 210, 210, 216, 216, 224, 224, 232, 232, 243, 243, 251, 251, 260, 260, 274, 274, 283, 283, 293, 293, 307, 307, 324, 324, 334, 334, 362, 362, 370, 370, 418, 418, 435, 435, 454, 454, 459, 459, 490, 490, 510, 510, 558, 558, 575, 575, 643, 643, 670, 670, 675, 675, 690, 690, 718, 718, 731, 731, 744, 744, 770, 770, 798, 798, 806, 806, 846, 846, 853, 853, 916, 916, 936, 936, 980, 980, 988, 988, 1618, 1618, 1626, 1626, 1644, 1644, 1651, 1651, 3130, 3130, 3145, 3145, 3349, 3349, 3351, 3351, 3380, 3380, 3394, 3394, 3595, 3595, 3596, 3596]}, "dispersion_cm-1": {"(ζ, 0, 0)": {"ζ = 0": [0, 0, 0, 79, 79, 94, 101, 113, 117, 124, 125, 128, 129, 134, 135, 147, 154, "…", 3388, 3590, 3592, 3599, 3613], "ζ = 1/4*": [40, 43, 89, 92, 93, 98, 101, 111, 113, 121, 125, 126, 129, 132, 135, "…", 3390, 3591, 3593, 3598, 3608], "ζ = 1/2": [62, 69, 81, 84, 90, 100, 106, 108, 120, 123, 129, 132, 135, 138, 143, "…", 3393, 3591, 3593, 3596, 3602]}, "(0, ζ, 0)": {"ζ = 0": [0, 0, 0, 79, 82, 94, 101, 113, 117, 125, 126, 128, 130, 134, 135, 147, 151, "…", 3410, 3592, 3599, 3599, 3604], "ζ = 1/4*": [24, 31, 45, 66, 79, 98, 101, 105, 115, 119, 125, 127, 132, 133, 135, "…", 3406, 3593, 3598, 3599, 3603], "ζ = 1/2": [46, 46, 59, 59, 83, 83, 101, 101, 114, 114, 123, 123, 133, 133, 139, 139, 148, 148, 162, 162, 171, 171, 184, 184, 190, 190, 193, 193, 198, 198, "…", 3350, 3350, 3376, 3376, 3397, 3397, 3595, 3595, 3600, 3600]}, "(0, 0, ζ)": {"ζ = 0": [0, 0, 0, 79, 79, 94, 101, 113, 117, 124, 125, 128, 129, 134, 135, 147, 151, "…", 3387, 3590, 3592, 3599, 3603], "ζ = 1/4*": [28, 35, 49, 71, 84, 96, 100, 105, 108, 116, 119, 129, 136, 136, 143, "…", 3386, 3590, 3592, 3599, 3601], "ζ = 1/2": [52, 52, 68, 68, 88, 88, 98, 98, 107, 107, 120, 120, 138, 138, 145, 145, 152, 152, 160, 160, 168, 168, 174, 174, 187, 187, 192, 192, 198, 198, "…", 3351, 3351, 3381, 3381, 3383, 3383, 3591, 3591, 3600, 3600]}}, "density_of_states": {"bin_width_cm-1": 200, "percent_of_modes": [22, 23, 12, 13, 11, 0, 0, 0, 6, 0, 0, 0, 0, 0, 0, 3, 6, 3, 0]}, "mean_frequency_cm-1": 855, "mean_frequency_by_element_cm-1": {"Ni": 214, "H": 1696, "Se": 257, "O": 430}, "debye_temperature_of_the_mean_frequency_K": 1640, "widest_gap_cm-1": 1473, "branch_groups": [{"branches": 56, "range_cm-1": [0, 349], "kinetic_energy_percent": {"O": 60, "Ni": 19, "Se": 16}}, {"branches": 4, "range_cm-1": [356, 371], "kinetic_energy_percent": {"O": 86}}, {"branches": 2, "range_cm-1": [410, 420], "kinetic_energy_percent": {"O": 76, "Ni": 17}}, {"branches": 6, "range_cm-1": [429, 474], "kinetic_energy_percent": {"O": 84}}, {"branches": 4, "range_cm-1": [487, 522], "kinetic_energy_percent": {"O": 79, "Se": 10}}, {"branches": 2, "range_cm-1": [552, 563], "kinetic_energy_percent": {"H": 91}}, {"branches": 2, "range_cm-1": [573, 587], "kinetic_energy_percent": {"H": 88, "O": 11}}, {"branches": 16, "range_cm-1": [635, 778], "kinetic_energy_percent": {"H": 47, "O": 44}}, {"branches": 4, "range_cm-1": [797, 816], "kinetic_energy_percent": {"O": 82}}, {"branches": 4, "range_cm-1": [833, 862], "kinetic_energy_percent": {"H": 89, "O": 10}}, {"branches": 2, "range_cm-1": [890, 918], "kinetic_energy_percent": {"H": 86, "O": 12}}, {"branches": 2, "range_cm-1": [930, 945], "kinetic_energy_percent": {"H": 95}}, {"branches": 4, "range_cm-1": [976, 990], "kinetic_energy_percent": {"H": 95}}, {"branches": 8, "range_cm-1": [1613, 1654], "kinetic_energy_percent": {"H": 94}}, {"branches": 4, "range_cm-1": [3127, 3172], "kinetic_energy_percent": {"H": 94}}, {"branches": 8, "range_cm-1": [3343, 3410], "kinetic_energy_percent": {"H": 94}}, {"branches": 4, "range_cm-1": [3590, 3614], "kinetic_energy_percent": {"H": 94}}], "zero_point_energy_meV_per_atom": 159.0, "vibrational_free_energy_meV_per_atom": {"50 K": 159, "100 K": 158, "200 K": 151, "298 K": 138, "600 K": 73, "1000 K": -59}, "vibrational_entropy_J_per_K_mol_atoms": {"50 K": 0.9, "100 K": 3.6, "200 K": 9.6, "298 K": 14.6, "600 K": 26.3, "1000 K": 36.6}, "isochoric_heat_capacity_J_per_K_mol_atoms": {"50 K": 2.1, "100 K": 6.0, "200 K": 11.2, "298 K": 14.3, "600 K": 18.8, "1000 K": 21.1}, "isochoric_specific_heat_at_298_K_J_per_g_K": 0.711, "mean_on_site_force_constant_N_per_m": {"Ni": 202, "H": 254, "Se": 554, "O": 364}, "rms_displacement_along_one_axis_at_298_K_Å": {"Ni": 0.087, "H": 0.166, "Se": 0.085, "O": 0.109}, "rms_displacement_along_one_axis_at_0_K_Å": {"Ni": 0.042, "H": 0.135, "Se": 0.039, "O": 0.064}, "rms_displacement_by_axis_at_298_K_Å": {"Ni": {"a": 0.08, "b": 0.084, "c": 0.091}, "H": {"a": 0.159, "b": 0.164, "c": 0.166}, "Se": {"a": 0.081, "b": 0.088, "c": 0.084}, "O": {"a": 0.103, "b": 0.109, "c": 0.112}}}, "measured": ["Measured: standard entropy 196.3 J/(mol K) for NiSeO3(H2O)2 (298.15 K, crystalline, derived from solubility product and formation enthalpy, uncertainty 22.3).", "Measured: standard entropy 196.27 J/(mol K) for NiSeO3(H2O)2 (298 K, derived from formation enthalpy and Gibbs energy)."], "ground_state": {"method": "r²SCAN+U", "program": "dft", "energy_above_hull_meV_per_atom": 0, "magnetic_order": "antiferromagnetic"}, "notes_on_the_results": {"notes": ["The zone's boundary is listed only where a wave doubles the cell. The softest mode there has 37% of its kinetic energy on Se, 35% on O and 26% on Ni, and moves the atoms mostly along a.", "The forces are those of its calculated antiferromagnetic order at 0 K.", "The remaining notes are on the crystal's structure and ground state.", "In rougher runs, whose k-points may differ, another magnetic order lies only 1.8 meV per Ni above the one that is given, and has a gap in r²SCAN+U that is about 0.4 eV narrower."]}, "run_times": {"this_property": ["r²SCAN+U single point, 300 runs (spin-polarised): from 22 s (88 atoms, 16 k-points) to 3.3 min (176 atoms, 8 k-points) on 16 vCPUs, summing to 6.0 h.", "PBEsol+U single point, 2 runs (88 atoms, spin-polarised): 16 s (18 k-points) and 33 s (54 k-points) on 16 vCPUs (AMD EPYC).", "PBEsol+U relaxation (88 atoms, 18 k-points, spin-polarised, 9 steps): 45 s on 16 vCPUs (AMD EPYC).", "PBEsol+U single point with band energies, 3 runs (88 atoms, 54 k-points, spin-polarised): from 39 s (bands at 10 k-points) to 1.8 min (bands at 60 k-points) on 16 vCPUs (AMD EPYC), summing to 3.7 min.", "PBEsol+U DFPT permittivity and Born charges with their ground state (88 atoms, 18 k-points, further k-points of its own for the field's response, spin-polarised): 4.4 min on 16 vCPUs (AMD EPYC).", "phonopy, phonon spectrum and thermal properties from given force constants (44 atoms): 15 s on 4 vCPUs (AMD EPYC).", "phonopy, phonon density of states from given force constants (44 atoms): 6 s on 4 vCPUs (AMD EPYC).", "phonopy, phonon dispersion from given force constants (44 atoms): 2 s on 4 vCPUs (AMD EPYC).", "Together these used 99 vCPU-hours."]}}